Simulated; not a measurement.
{"series": "Crystals of Zr2 with 2 ligands bound by 1 N and 1 O, 4 ligands bound by 1 O, 2 ligands bound by 1 O to 2 metal atoms", "what_changes": "the ligands, or the crystal's form", "about": "These values are gathered from the members' own records, and the series may have further members that aren't given here. A pair of members is compared in the methods that have both. The methods disagree on it if two put it in opposite orders, each by more than any stated margin, and it's otherwise too close to tell if one is within that margin. Signs are counted likewise. A percentage is null where the mean size is within the margin. Agreement between methods doesn't show that they're right.", "quantities": [{"quantity": "the static energy of sublimation, in kJ/mol", "methods_and_checks": ["Plane-wave PAW DFT in VASP 6.6.1, at 520 eV, without spin–orbit coupling. rev-vdW-DF2 relaxed the crystal, with its cell and in its starting symmetry unless a mode at Γ proved clearly unstable, and the free molecule. r²SCAN-D4, r²SCAN+rVV10 and, in all but the dearest crystals, PBE0-D4 are single points on those structures. The compound is taken to stay this crystal and to evaporate whole: melting, other crystal forms, the loss of a ligand and decomposition weren't calculated, so a value doesn't show that it can be sublimed. In a check against measurements, rev-vdW-DF2 met our marks for enthalpies and temperatures, but missed our mark for changes between like compounds. They're mostly halides, carbonyls, cyclopentadienyls and β-diketonates, with no amide or alkoxide. Some vibrations, single points and gases' shapes were redone after its first scores. On 69 measured crystals the enthalpy's mean error was 13% in rev-vdW-DF2, 13% in r²SCAN-D4, 19% in r²SCAN+rVV10 and 11% in PBE0-D4, with biases of +8%, +3%, +17% and +3%. Part of that is the measurements', as two of one compound differ by 13% on average, in the 39 that have several. In rev-vdW-DF2 the change between 92 like pairs was off by 14 kJ/mol (81% of its mean size), with the right sign in 40 of the 53 changes of 10 kJ/mol or more. On 29, the kelvins at which a measured pressure is reached were off by 8%, 12%, 8% and 12%, in that order of methods, and the pressures by a mean 1.0, 1.6, 1.0 and 1.7 powers of ten. For the 16 metal-organics, hypothetical packings included, log10 of the calculated pressure over the measured one averaged +1.2, +1.9, +0.1 and +2.4, and 9 M(acac)3's entropies of sublimation were 12 to 20% too high, which r²SCAN+rVV10's high enthalpies offset. Hypothetical packings were off by 24% in 25 enthalpies and 15% in 6 temperatures, in rev-vdW-DF2. The worst temperature, ZrBr4's, was off by -44%."], "members": [{"member": "Zr2(C7H17N2O)2(OEt)6 (C7H17N2O is CN(C)CC([O-])CN(C)C; OEt is CC[O-]) in P-1, hypothetical, packed as its analogue in COD 7003109", "rev-vdW-DF2": 194.9, "r²SCAN-D4": 169.6, "r²SCAN+rVV10": 203.6, "PBE0-D4": 154.7}, {"member": "Zr2(C8H14NO2)2(OiPr)6 (C8H14NO2 is COCCN=C(C)C=C(C)[O-]; OiPr is CC(C)[O-]) in P-1, COD 7028789", "rev-vdW-DF2": 197.5, "r²SCAN-D4": 168.3, "r²SCAN+rVV10": 206.4, "PBE0-D4": 154.8}], "agreement": {"margin": 2.0, "all methods": {"on_each_member's_sign": {"agree": 2, "disagree": 0}, "on_each_pair's_order": {"agree": 0, "disagree": 0, "too_close_to_tell": 1}}, "r²SCAN-D4 against rev-vdW-DF2": {"on_each_member's_sign": {"agree": 2, "disagree": 0}, "on_each_pair's_order": {"agree": 0, "disagree": 0, "too_close_to_tell": 1}, "mean_difference": -27.2, "mean_absolute_difference_as_percent_of_the_mean_size": 13.9, "mean_absolute_difference_in_changes_between_members_as_percent_of_their_mean_size": 150.0}, "r²SCAN+rVV10 against rev-vdW-DF2": {"on_each_member's_sign": {"agree": 2, "disagree": 0}, "on_each_pair's_order": {"agree": 1, "disagree": 0}, "mean_difference": 8.8, "mean_absolute_difference_as_percent_of_the_mean_size": 4.5, "mean_absolute_difference_in_changes_between_members_as_percent_of_their_mean_size": 7.7}, "PBE0-D4 against rev-vdW-DF2": {"on_each_member's_sign": {"agree": 2, "disagree": 0}, "on_each_pair's_order": {"agree": 0, "disagree": 0, "too_close_to_tell": 1}, "mean_difference": -41.5, "mean_absolute_difference_as_percent_of_the_mean_size": 21.1, "mean_absolute_difference_in_changes_between_members_as_percent_of_their_mean_size": 96.2}}}]}